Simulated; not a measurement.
{"material": "amorphous Ta₀.₉Al₀.₁O₂.₄ on GaN", "family": "amorphous insulators on GaN and silicon carbide", "design": {"channel": "GaN", "host": "Ta", "guest": "Al", "share": 0.1, "nitrogen": 0}, "what": "one periodic stack of amorphous Ta₀.₉Al₀.₁O₂.₄ and GaN(0001), with two interfaces", "formula": "Al3Ga120Ta27H18N120O81", "method": "Quenched from the melt with the learned potential PET-MAD, and partly relaxed in r²SCAN with the channel's inner planes held. The barriers use this stack's line-up, HSE06 edges for the channel, and dielectric-dependent PBE0 edges for the vibrating glass. The channel is two mirrored halves, whose backs are capped with hydrogen and face each other across a gap.", "check_against_measurements": {"summary": "Barriers for holes were compared with 18 photoemission values from three groups, mostly of simple oxides on GaN. A change of insulator within one group's values was 0.63 eV off, against 1.03 eV for predicting no change, but among the metal oxides alone it was hardly better than predicting no change. Barriers for electrons failed the same check (1.6 eV off, no better than no change), and oxynitrides, the interface's own dipole and the other properties are unchecked.", "properties": {"barrier for holes": {"bar": "missed, with an error in a change of 0.63 eV, where 0.5 was allowed and predicting no change gives 1.03", "least_change_taken_as_resolved": "0.65 eV"}}, "failed": {"barrier for electrons": "an error in a change of 1.63 eV, against a bar of 0.50 and 1.60 for predicting no change"}}, "known_limit": "Against 12 measured cases on GaN and SiC, ten of this method's conduction edges were within about 0.8 eV, as often high as low. MgO's was about 3 eV too low, and that of an oxide of Al and Ti 1.5 eV too high. So a change in the barrier for electrons between insulators was no better than predicting none.", "caveats": ["By our own rule, a cell is partly crystallised if its cations' strongest Bragg peak is over half a perfect crystal's. Glassy ones have 0.15 to 0.4 of it, and some lie between.", "The hybrid's gaps of these glasses can miss those of real films by about 2 eV either way. Silica's is 9.9 eV against a measured 8.9 (Afanas'ev and Stesmans, 2000), and MgO's barriers on GaN are 2.3 eV for holes and 0.1 for electrons, against a measured 1.2 and 2.8 (Supardan and colleagues, 2019)."], "against_photoemission": "This very pair wasn't compared. In the check's Ta₂O₅ on GaN, the insulator's conduction edge over the channel's valence edge is 0.78 eV above one group's measured value, and the barrier for holes is 0.44 eV above one group's measured value. This design may miss by another amount.", "quench_ps": 13.8, "partly_crystallised": false, "strongest_bragg_peak_of_the_cations": 0.282, "barriers_ev": {"electrons": 1.573, "holes": 1.021}, "r2scan_gap_at_one_k_point_ev": 2.324, "largest_force_left_ev_angstrom": 0.041, "structure_from_learned_potential": {"lattice_angstrom": [[9.567, 5.524, 0.0], [-9.567, 5.524, 0.0], [0.0, 0.0, 46.781]], "sites_fractional": [["Ga", 0.0003, 0.5018, 0.5996], ["Ga", 0.1683, 0.8347, 0.5982], ["Ga", 0.9946, 0.9981, 0.5997], ["Ga", 0.165, 0.3334, 0.6], ["Ga", 0.3378, 0.6736, 0.6008], ["Ga", 0.3325, 0.1645, 0.5973], ["Ga", 0.4989, 0.4997, 0.6007], ["Ga", 0.6656, 0.831, 0.5973], ["Ga", 0.4999, 0.0026, 0.5978], ["Ga", 0.6677, 0.3392, 0.6003], ["Ga", 0.8334, 0.6677, 0.5979], ["Ga", 0.8311, 0.1664, 0.5987], ["N", 0.1681, 0.6671, 0.5865], ["N", 0.3324, 0.9998, 0.5845], ["N", 0.1626, 0.1648, 0.5862], ["N", 0.3325, 0.5029, 0.5872], ["N", 0.5022, 0.8366, 0.5849], ["N", 0.4997, 0.3342, 0.5859], ["N", 0.6638, 0.6624, 0.5857], ["N", 0.8324, 0.0009, 0.585], ["N", 0.6674, 0.1721, 0.5864], ["N", 0.8352, 0.5016, 0.5851], ["N", 0.0007, 0.8358, 0.5855], ["N", 0.9994, 0.3339, 0.5869], ["Ga", 0.1671, 0.6664, 0.5445], ["Ga", 0.3331, 0.9999, 0.5434], ["Ga", 0.1655, 0.1662, 0.5443], ["Ga", 0.3336, 0.5008, 0.545], ["Ga", 0.4999, 0.8334, 0.5438], ["Ga", 0.5008, 0.3341, 0.5443], ["Ga", 0.6659, 0.6653, 0.544], ["Ga", 0.8337, 0.0002, 0.5438], ["Ga", 0.6669, 0.168, 0.5444], ["Ga", 0.8336, 0.4999, 0.544], ["Ga", 0.0002, 0.834, 0.544], ["Ga", 0.0002, 0.3336, 0.5445], ["N", 0.0, 0.5, 0.5306], ["N", 0.1667, 0.8333, 0.5306], ["N", 0.0, 0.0, 0.5306], ["N", 0.1667, 0.3333, 0.5306], ["N", 0.3333, 0.6667, 0.5306], ["N", 0.3333, 0.1667, 0.5306], ["N", 0.5, 0.5, 0.5306], ["N", 0.6667, 0.8333, 0.5306], ["N", 0.5, 0.0, 0.5306], ["N", 0.6667, 0.3333, 0.5306], ["N", 0.8333, 0.6667, 0.5306], ["N", 0.8333, 0.1667, 0.5306], ["Ga", 0.0, 0.5, 0.4887], ["Ga", 0.1667, 0.8333, 0.4887], ["Ga", 0.0, 0.0, 0.4887], ["Ga", 0.1667, 0.3333, 0.4887], ["Ga", 0.3333, 0.6667, 0.4887], ["Ga", 0.3333, 0.1667, 0.4887], ["Ga", 0.5, 0.5, 0.4887], ["Ga", 0.6667, 0.8333, 0.4887], ["Ga", 0.5, 0.0, 0.4887], ["Ga", 0.6667, 0.3333, 0.4887], ["Ga", 0.8333, 0.6667, 0.4887], ["Ga", 0.8333, 0.1667, 0.4887], ["N", 0.1667, 0.6667, 0.475], ["N", 0.3333, 1.0, 0.475], ["N", 0.1667, 0.1667, 0.475], ["N", 0.3333, 0.5, 0.475], ["N", 0.5, 0.8333, 0.475], ["N", 0.5, 0.3333, 0.475], ["N", 0.6667, 0.6667, 0.475], ["N", 0.8333, 1.0, 0.475], ["N", 0.6667, 0.1667, 0.475], ["N", 0.8333, 0.5, 0.475], ["N", 0.0, 0.8333, 0.475], ["N", 1.0, 0.3333, 0.475], ["Ga", 0.1667, 0.6667, 0.4332], ["Ga", 0.3333, 1.0, 0.4332], ["Ga", 0.1667, 0.1667, 0.4332], ["Ga", 0.3333, 0.5, 0.4332], ["Ga", 0.5, 0.8333, 0.4332], ["Ga", 0.5, 0.3333, 0.4332], ["Ga", 0.6667, 0.6667, 0.4332], ["Ga", 0.8333, 1.0, 0.4332], ["Ga", 0.6667, 0.1667, 0.4332], ["Ga", 0.8333, 0.5, 0.4332], ["Ga", 0.0, 0.8333, 0.4332], ["Ga", 1.0, 0.3333, 0.4332], ["N", 0.0, 0.5, 0.4195], ["N", 0.1667, 0.8333, 0.4195], ["N", 0.0, 0.0, 0.4195], ["N", 0.1667, 0.3333, 0.4195], ["N", 0.3333, 0.6667, 0.4195], ["N", 0.3333, 0.1667, 0.4195], ["N", 0.5, 0.5, 0.4195], ["N", 0.6667, 0.8333, 0.4195], ["N", 0.5, 0.0, 0.4195], ["N", 0.6667, 0.3333, 0.4195], ["N", 0.8333, 0.6667, 0.4195], ["N", 0.8333, 0.1667, 0.4195], ["Ga", 0.0, 0.5, 0.3777], ["Ga", 0.1667, 0.8333, 0.3777], ["Ga", 0.0, 0.0, 0.3777], ["Ga", 0.1667, 0.3333, 0.3777], ["Ga", 0.3333, 0.6667, 0.3777], ["Ga", 0.3333, 0.1667, 0.3777], ["Ga", 0.5, 0.5, 0.3777], ["Ga", 0.6667, 0.8333, 0.3777], ["Ga", 0.5, 0.0, 0.3777], ["Ga", 0.6667, 0.3333, 0.3777], ["Ga", 0.8333, 0.6667, 0.3777], ["Ga", 0.8333, 0.1667, 0.3777], ["N", 0.1667, 0.6667, 0.364], ["N", 0.3333, 1.0, 0.364], ["N", 0.1667, 0.1667, 0.364], ["N", 0.3333, 0.5, 0.364], ["N", 0.5, 0.8333, 0.364], ["N", 0.5, 0.3333, 0.364], ["N", 0.6667, 0.6667, 0.364], ["N", 0.8333, 1.0, 0.364], ["N", 0.6667, 0.1667, 0.364], ["N", 0.8333, 0.5, 0.364], ["N", 0.0, 0.8333, 0.364], ["N", 1.0, 0.3333, 0.364], ["H", 0.3333, 1.0, 0.3422], ["H", 0.1667, 0.1667, 0.3422], ["H", 0.3333, 0.5, 0.3422], ["H", 0.5, 0.8333, 0.3422], ["H", 0.6667, 0.6667, 0.3422], ["H", 0.6667, 0.1667, 0.3422], ["H", 0.8333, 0.5, 0.3422], ["H", 0.0, 0.8333, 0.3422], ["H", 1.0, 0.3333, 0.3422], ["Ga", 0.0011, 0.5002, 0.0012], ["Ga", 0.1726, 0.8422, 0.9974], ["Ga", 0.9928, 0.998, 0.9983], ["Ga", 0.1646, 0.3345, 0.0005], ["Ga", 0.3334, 0.6662, 0.9996], ["Ga", 0.3352, 0.17, 0.9993], ["Ga", 0.4986, 0.4949, 0.0002], ["Ga", 0.6672, 0.8287, 0.9984], ["Ga", 0.5043, 0.0057, 0.0025], ["Ga", 0.6705, 0.3379, 0.001], ["Ga", 0.8393, 0.6704, 0.0025], ["Ga", 0.8321, 0.1671, 0.0017], ["N", 0.169, 0.6717, 0.0119], ["N", 0.3353, 0.0043, 0.0143], ["N", 0.1639, 0.1653, 0.0119], ["N", 0.3331, 0.5, 0.0138], ["N", 0.5019, 0.8335, 0.0125], ["N", 0.5004, 0.3329, 0.0143], ["N", 0.6664, 0.6641, 0.0133], ["N", 0.827, 0.9966, 0.0138], ["N", 0.6697, 0.1719, 0.015], ["N", 0.8383, 0.5034, 0.0155], ["N", 0.0072, 0.8408, 0.0135], ["N", 0.9998, 0.3344, 0.0151], ["Ga", 0.1671, 0.6681, 0.0547], ["Ga", 0.3329, 0.0005, 0.0554], ["Ga", 0.1661, 0.166, 0.0546], ["Ga", 0.3332, 0.4999, 0.0554], ["Ga", 0.5008, 0.8331, 0.055], ["Ga", 0.4999, 0.333, 0.0556], ["Ga", 0.6664, 0.6664, 0.0553], ["Ga", 0.8325, 0.999, 0.0553], ["Ga", 0.6675, 0.1679, 0.0562], ["Ga", 0.834, 0.5001, 0.0563], ["Ga", 0.0023, 0.8354, 0.0551], ["Ga", 0.0001, 0.3336, 0.0561], ["N", 0.0, 0.5, 0.0692], ["N", 0.1667, 0.8333, 0.0692], ["N", 0.0, 0.0, 0.0692], ["N", 0.1667, 0.3333, 0.0692], ["N", 0.3333, 0.6667, 0.0692], ["N", 0.3333, 0.1667, 0.0692], ["N", 0.5, 0.5, 0.0692], ["N", 0.6667, 0.8333, 0.0692], ["N", 0.5, 0.0, 0.0692], ["N", 0.6667, 0.3333, 0.0692], ["N", 0.8333, 0.6667, 0.0692], ["N", 0.8333, 0.1667, 0.0692], ["Ga", 0.0, 0.5, 0.111], ["Ga", 0.1667, 0.8333, 0.111], ["Ga", 0.0, 0.0, 0.111], ["Ga", 0.1667, 0.3333, 0.111], ["Ga", 0.3333, 0.6667, 0.111], ["Ga", 0.3333, 0.1667, 0.111], ["Ga", 0.5, 0.5, 0.111], ["Ga", 0.6667, 0.8333, 0.111], ["Ga", 0.5, 0.0, 0.111], ["Ga", 0.6667, 0.3333, 0.111], ["Ga", 0.8333, 0.6667, 0.111], ["Ga", 0.8333, 0.1667, 0.111], ["N", 0.1667, 0.6667, 0.1247], ["N", 0.3333, 1.0, 0.1247], ["N", 0.1667, 0.1667, 0.1247], ["N", 0.3333, 0.5, 0.1247], ["N", 0.5, 0.8333, 0.1247], ["N", 0.5, 0.3333, 0.1247], ["N", 0.6667, 0.6667, 0.1247], ["N", 0.8333, 1.0, 0.1247], ["N", 0.6667, 0.1667, 0.1247], ["N", 0.8333, 0.5, 0.1247], ["N", 0.0, 0.8333, 0.1247], ["N", 1.0, 0.3333, 0.1247], ["Ga", 0.1667, 0.6667, 0.1666], ["Ga", 0.3333, 1.0, 0.1666], ["Ga", 0.1667, 0.1667, 0.1666], ["Ga", 0.3333, 0.5, 0.1666], ["Ga", 0.5, 0.8333, 0.1666], ["Ga", 0.5, 0.3333, 0.1666], ["Ga", 0.6667, 0.6667, 0.1666], ["Ga", 0.8333, 1.0, 0.1666], ["Ga", 0.6667, 0.1667, 0.1666], ["Ga", 0.8333, 0.5, 0.1666], ["Ga", 0.0, 0.8333, 0.1666], ["Ga", 1.0, 0.3333, 0.1666], ["N", 0.0, 0.5, 0.1802], ["N", 0.1667, 0.8333, 0.1802], ["N", 0.0, 0.0, 0.1802], ["N", 0.1667, 0.3333, 0.1802], ["N", 0.3333, 0.6667, 0.1802], ["N", 0.3333, 0.1667, 0.1802], ["N", 0.5, 0.5, 0.1802], ["N", 0.6667, 0.8333, 0.1802], ["N", 0.5, 0.0, 0.1802], ["N", 0.6667, 0.3333, 0.1802], ["N", 0.8333, 0.6667, 0.1802], ["N", 0.8333, 0.1667, 0.1802], ["Ga", 0.0, 0.5, 0.2221], ["Ga", 0.1667, 0.8333, 0.2221], ["Ga", 0.0, 0.0, 0.2221], ["Ga", 0.1667, 0.3333, 0.2221], ["Ga", 0.3333, 0.6667, 0.2221], ["Ga", 0.3333, 0.1667, 0.2221], ["Ga", 0.5, 0.5, 0.2221], ["Ga", 0.6667, 0.8333, 0.2221], ["Ga", 0.5, 0.0, 0.2221], ["Ga", 0.6667, 0.3333, 0.2221], ["Ga", 0.8333, 0.6667, 0.2221], ["Ga", 0.8333, 0.1667, 0.2221], ["N", 0.1667, 0.6667, 0.2358], ["N", 0.3333, 1.0, 0.2358], ["N", 0.1667, 0.1667, 0.2358], ["N", 0.3333, 0.5, 0.2358], ["N", 0.5, 0.8333, 0.2358], ["N", 0.5, 0.3333, 0.2358], ["N", 0.6667, 0.6667, 0.2358], ["N", 0.8333, 1.0, 0.2358], ["N", 0.6667, 0.1667, 0.2358], ["N", 0.8333, 0.5, 0.2358], ["N", 0.0, 0.8333, 0.2358], ["N", 1.0, 0.3333, 0.2358], ["H", 0.3333, 1.0, 0.2576], ["H", 0.1667, 0.1667, 0.2576], ["H", 0.3333, 0.5, 0.2576], ["H", 0.5, 0.8333, 0.2576], ["H", 0.6667, 0.6667, 0.2576], ["H", 0.6667, 0.1667, 0.2576], ["H", 0.8333, 0.5, 0.2576], ["H", 0.0, 0.8333, 0.2576], ["H", 1.0, 0.3333, 0.2576], ["O", 0.47, 0.4769, 0.9606], ["O", 0.6736, 0.9654, 0.9199], ["O", 0.8198, 0.1339, 0.6382], ["O", 0.7198, 0.0337, 0.7411], ["Ta", 0.4826, 0.6408, 0.939], ["O", 0.6058, 0.9314, 0.6778], ["O", 0.8804, 0.3098, 0.8362], ["O", 0.2921, 0.0059, 0.8237], ["Ta", 0.3859, 0.032, 0.9404], ["Ta", 0.4222, 0.872, 0.6645], ["Ta", 0.1449, 0.2737, 0.8878], ["O", 0.8325, 0.8165, 0.9034], ["O", 0.2726, 0.5068, 0.7882], ["Al", 0.3059, 0.6479, 0.8131], ["Ta", 0.4524, 0.983, 0.8204], ["O", 0.6995, 0.504, 0.9153], ["O", 0.8914, 0.5216, 0.8013], ["O", 0.4357, 0.4806, 0.9117], ["O", 0.3707, 0.9801, 0.6905], ["O", 0.8492, 0.2973, 0.7707], ["O", 0.8414, 0.0328, 0.814], ["O", 0.6491, 0.7766, 0.9577], ["O", 0.9945, 0.1612, 0.8619], ["O", 0.6981, 0.387, 0.9636], ["Ta", 0.3028, 0.0834, 0.7092], ["O", 0.4057, 0.6401, 0.841], ["O", 0.9291, 0.968, 0.9613], ["O", 0.351, 0.6553, 0.9597], ["O", 0.8363, 0.3543, 0.9179], ["O", 0.9599, 0.1445, 0.9165], ["O", 0.9888, 0.4835, 0.9605], ["O", 0.6367, 0.6161, 0.8663], ["Ta", 0.9146, 0.1095, 0.7301], ["O", 0.9583, 0.9644, 0.6404], ["O", 0.8591, 0.6766, 0.637], ["O", 0.4702, 0.2086, 0.7286], ["O", 0.2976, 0.3893, 0.8641], ["O", 0.7414, 0.4434, 0.8666], ["O", 0.3087, 0.2379, 0.7802], ["Ta", 0.2766, 0.3837, 0.7617], ["O", 0.2382, 0.2169, 0.9122], ["O", 0.8127, 0.4241, 0.6954], ["Ta", 0.848, 0.5306, 0.9422], ["Ta", 0.8304, 0.9539, 0.9275], ["O", 0.2108, 0.0051, 0.743], ["O", 0.4262, 0.9558, 0.9098], ["O", 0.6142, 0.335, 0.8014], ["O", 0.6518, 0.1167, 0.8175], ["O", 0.4965, 0.2355, 0.9146], ["O", 0.3795, 0.7875, 0.7452], ["O", 0.3677, 0.7242, 0.6385], ["O", 0.6845, 0.8264, 0.6361], ["O", 0.043, 0.5674, 0.7371], ["O", 0.2272, 0.8911, 0.9592], ["Ta", 0.8638, 0.9041, 0.7905], ["O", 0.8432, 0.1804, 0.9627], ["O", 0.2694, 0.7076, 0.6896], ["O", 0.0661, 0.0273, 0.7971], ["Ta", 0.2252, 0.0209, 0.7859], ["O", 0.6967, 0.9477, 0.8655], ["Al", 0.4037, 0.3216, 0.9318], ["Ta", 0.7804, 0.3231, 0.805], ["O", 0.9512, 0.7152, 0.8532], ["O", 0.9041, 0.9555, 0.7514], ["O", 0.1263, 0.986, 0.6869], ["O", 0.0984, 0.2352, 0.7469], ["O", 0.4663, 0.4423, 0.754], ["O", 0.6934, 0.3875, 0.6387], ["Ta", 0.2351, 0.6414, 0.7257], ["O", 0.1134, 0.4044, 0.906], ["O", 0.4766, 0.7159, 0.901], ["O", 0.1541, 0.6486, 0.824], ["O", 0.9545, 0.6463, 0.9089], ["O", 0.125, 0.8194, 0.7863], ["Ta", 0.513, 0.2969, 0.7654], ["O", 0.1347, 0.341, 0.962], ["O", 0.4805, 0.0062, 0.6364], ["O", 0.9054, 0.2722, 0.7181], ["Ta", 0.3238, 0.3146, 0.6558], ["O", 0.8714, 0.7528, 0.8031], ["Ta", 0.7809, 0.9805, 0.6593], ["O", 0.2688, 0.4948, 0.7284], ["Ta", 0.0151, 0.6939, 0.8161], ["O", 0.1722, 0.3179, 0.6398], ["O", 0.456, 0.9254, 0.8561], ["O", 0.9583, 0.6929, 0.6835], ["Ta", 0.4568, 0.5766, 0.8725], ["O", 0.3577, 0.187, 0.9597], ["Ta", 0.0288, 0.8497, 0.6598], ["Ta", 0.8623, 0.404, 0.7335], ["O", 0.1667, 0.8475, 0.638], ["O", 0.6717, 0.1541, 0.8782], ["Ta", 0.814, 0.1107, 0.8467], ["O", 0.3289, 0.1728, 0.6369], ["O", 0.5972, 0.7482, 0.7231], ["O", 0.6614, 0.8099, 0.7818], ["O", 0.4741, 0.4739, 0.6404], ["Al", 0.5634, 0.9535, 0.8887], ["Ta", 0.8518, 0.5156, 0.6593], ["Ta", 0.8211, 0.6479, 0.8839], ["O", 0.8981, 0.0336, 0.6936], ["Ta", 0.5811, 0.8464, 0.75], ["O", 0.7051, 0.4036, 0.749], ["Ta", 0.6773, 0.3097, 0.8952], ["Ta", 0.9845, 0.3159, 0.9398], ["O", 0.5212, 0.0438, 0.964], ["O", 0.4117, 0.8228, 0.7999], ["O", 0.8804, 0.6808, 0.9645], ["O", 0.436, 0.0985, 0.7793], ["O", 0.9867, 0.5, 0.6395], ["O", 0.3129, 0.2587, 0.6941]]}, "structure_after_r2scan": {"lattice_angstrom": [[9.567, 5.524, 0.0], [-9.567, 5.524, 0.0], [0.0, 0.0, 46.781]], "sites_fractional": [["Ga", 0.0003, 0.5013, 0.5998], ["Ga", 0.1674, 0.8339, 0.5985], ["Ga", 0.994, 0.9973, 0.6], ["Ga", 0.1648, 0.3323, 0.6006], ["Ga", 0.3371, 0.6722, 0.6009], ["Ga", 0.3321, 0.1641, 0.5976], ["Ga", 0.4982, 0.4983, 0.601], ["Ga", 0.665, 0.83, 0.5976], ["Ga", 0.4995, 0.0012, 0.5985], ["Ga", 0.6679, 0.3386, 0.6008], ["Ga", 0.8329, 0.6664, 0.5983], ["Ga", 0.8302, 0.1651, 0.5993], ["N", 0.1678, 0.6668, 0.5865], ["N", 0.3322, 0.9992, 0.5849], ["N", 0.1621, 0.1641, 0.5863], ["N", 0.3321, 0.5016, 0.5873], ["N", 0.5018, 0.8356, 0.585], ["N", 0.4999, 0.3336, 0.5861], ["N", 0.6635, 0.6616, 0.5859], ["N", 0.8321, 0.0001, 0.5852], ["N", 0.6669, 0.1711, 0.5866], ["N", 0.8352, 0.501, 0.5852], ["N", 0.0001, 0.8352, 0.5856], ["N", 0.9989, 0.3327, 0.5872], ["Ga", 0.167, 0.6665, 0.5446], ["Ga", 0.3332, 0.9998, 0.5437], ["Ga", 0.1654, 0.1661, 0.5445], ["Ga", 0.3334, 0.5006, 0.5451], ["Ga", 0.4999, 0.8334, 0.5439], ["Ga", 0.5009, 0.3341, 0.5445], ["Ga", 0.6658, 0.6652, 0.5442], ["Ga", 0.8336, 0.0002, 0.5439], ["Ga", 0.6668, 0.1679, 0.5446], ["Ga", 0.8336, 0.4998, 0.5441], ["Ga", 0.0001, 0.834, 0.5441], ["Ga", 0.0001, 0.3334, 0.5447], ["N", 0.0, 0.5, 0.5306], ["N", 0.1667, 0.8333, 0.5306], ["N", 0.0, 0.0, 0.5306], ["N", 0.1667, 0.3333, 0.5306], ["N", 0.3333, 0.6667, 0.5306], ["N", 0.3333, 0.1667, 0.5306], ["N", 0.5, 0.5, 0.5306], ["N", 0.6667, 0.8333, 0.5306], ["N", 0.5, 0.0, 0.5306], ["N", 0.6667, 0.3333, 0.5306], ["N", 0.8333, 0.6667, 0.5306], ["N", 0.8333, 0.1667, 0.5306], ["Ga", 0.0, 0.5, 0.4887], ["Ga", 0.1667, 0.8333, 0.4887], ["Ga", 0.0, 0.0, 0.4887], ["Ga", 0.1667, 0.3333, 0.4887], ["Ga", 0.3333, 0.6667, 0.4887], ["Ga", 0.3333, 0.1667, 0.4887], ["Ga", 0.5, 0.5, 0.4887], ["Ga", 0.6667, 0.8333, 0.4887], ["Ga", 0.5, 0.0, 0.4887], ["Ga", 0.6667, 0.3333, 0.4887], ["Ga", 0.8333, 0.6667, 0.4887], ["Ga", 0.8333, 0.1667, 0.4887], ["N", 0.1667, 0.6667, 0.475], ["N", 0.3333, 1.0, 0.475], ["N", 0.1667, 0.1667, 0.475], ["N", 0.3333, 0.5, 0.475], ["N", 0.5, 0.8333, 0.475], ["N", 0.5, 0.3333, 0.475], ["N", 0.6667, 0.6667, 0.475], ["N", 0.8333, 1.0, 0.475], ["N", 0.6667, 0.1667, 0.475], ["N", 0.8333, 0.5, 0.475], ["N", 0.0, 0.8333, 0.475], ["N", 1.0, 0.3333, 0.475], ["Ga", 0.1667, 0.6667, 0.4332], ["Ga", 0.3333, 1.0, 0.4332], ["Ga", 0.1667, 0.1667, 0.4332], ["Ga", 0.3333, 0.5, 0.4332], ["Ga", 0.5, 0.8333, 0.4332], ["Ga", 0.5, 0.3333, 0.4332], ["Ga", 0.6667, 0.6667, 0.4332], ["Ga", 0.8333, 1.0, 0.4332], ["Ga", 0.6667, 0.1667, 0.4332], ["Ga", 0.8333, 0.5, 0.4332], ["Ga", 0.0, 0.8333, 0.4332], ["Ga", 1.0, 0.3333, 0.4332], ["N", 0.0, 0.5, 0.4195], ["N", 0.1667, 0.8333, 0.4195], ["N", 0.0, 0.0, 0.4195], ["N", 0.1667, 0.3333, 0.4195], ["N", 0.3333, 0.6667, 0.4195], ["N", 0.3333, 0.1667, 0.4195], ["N", 0.5, 0.5, 0.4195], ["N", 0.6667, 0.8333, 0.4195], ["N", 0.5, 0.0, 0.4195], ["N", 0.6667, 0.3333, 0.4195], ["N", 0.8333, 0.6667, 0.4195], ["N", 0.8333, 0.1667, 0.4195], ["Ga", 0.0, 0.5, 0.3777], ["Ga", 0.1667, 0.8333, 0.3777], ["Ga", 0.0, 0.0, 0.3777], ["Ga", 0.1667, 0.3333, 0.3777], ["Ga", 0.3333, 0.6667, 0.3777], ["Ga", 0.3333, 0.1667, 0.3777], ["Ga", 0.5, 0.5, 0.3777], ["Ga", 0.6667, 0.8333, 0.3777], ["Ga", 0.5, 0.0, 0.3777], ["Ga", 0.6667, 0.3333, 0.3777], ["Ga", 0.8333, 0.6667, 0.3777], ["Ga", 0.8333, 0.1667, 0.3777], ["N", 0.1667, 0.6667, 0.364], ["N", 0.3333, 1.0, 0.364], ["N", 0.1667, 0.1667, 0.364], ["N", 0.3333, 0.5, 0.364], ["N", 0.5, 0.8333, 0.364], ["N", 0.5, 0.3333, 0.364], ["N", 0.6667, 0.6667, 0.364], ["N", 0.8333, 1.0, 0.364], ["N", 0.6667, 0.1667, 0.364], ["N", 0.8333, 0.5, 0.364], ["N", 0.0, 0.8333, 0.364], ["N", 1.0, 0.3333, 0.364], ["H", 0.3333, 1.0, 0.3422], ["H", 0.1667, 0.1667, 0.3422], ["H", 0.3333, 0.5, 0.3422], ["H", 0.5, 0.8333, 0.3422], ["H", 0.6667, 0.6667, 0.3422], ["H", 0.6667, 0.1667, 0.3422], ["H", 0.8333, 0.5, 0.3422], ["H", 0.0, 0.8333, 0.3422], ["H", 1.0, 0.3333, 0.3422], ["Ga", 0.0008, 0.4977, 0.001], ["Ga", 0.1722, 0.8403, 0.9976], ["Ga", 0.993, 0.9962, 0.9984], ["Ga", 0.1645, 0.3327, 0.0003], ["Ga", 0.3336, 0.6645, 0.9996], ["Ga", 0.335, 0.168, 0.9995], ["Ga", 0.4984, 0.4935, 0.0005], ["Ga", 0.6674, 0.8274, 0.9984], ["Ga", 0.504, 0.0041, 0.0022], ["Ga", 0.6699, 0.3361, 0.0011], ["Ga", 0.8395, 0.6688, 0.0025], ["Ga", 0.8321, 0.1651, 0.0014], ["N", 0.1689, 0.6696, 0.0118], ["N", 0.3355, 0.0027, 0.0143], ["N", 0.1639, 0.1638, 0.0121], ["N", 0.3328, 0.4985, 0.0139], ["N", 0.5021, 0.8321, 0.0124], ["N", 0.5004, 0.3314, 0.0144], ["N", 0.6668, 0.663, 0.0133], ["N", 0.8275, 0.9952, 0.0139], ["N", 0.6698, 0.17, 0.0148], ["N", 0.8383, 0.5016, 0.0155], ["N", 0.007, 0.8388, 0.0136], ["N", 0.9998, 0.3324, 0.0149], ["Ga", 0.1669, 0.6678, 0.0546], ["Ga", 0.3329, 0.0004, 0.0554], ["Ga", 0.166, 0.1658, 0.0546], ["Ga", 0.333, 0.4996, 0.0554], ["Ga", 0.5008, 0.833, 0.055], ["Ga", 0.4999, 0.3328, 0.0557], ["Ga", 0.6665, 0.6663, 0.0553], ["Ga", 0.8324, 0.999, 0.0553], ["Ga", 0.6675, 0.1677, 0.056], ["Ga", 0.8341, 0.4999, 0.0562], ["Ga", 0.0022, 0.8351, 0.0551], ["Ga", 1.0, 0.3334, 0.0559], ["N", 0.0, 0.5, 0.0692], ["N", 0.1667, 0.8333, 0.0692], ["N", 0.0, 0.0, 0.0692], ["N", 0.1667, 0.3333, 0.0692], ["N", 0.3333, 0.6667, 0.0692], ["N", 0.3333, 0.1667, 0.0692], ["N", 0.5, 0.5, 0.0692], ["N", 0.6667, 0.8333, 0.0692], ["N", 0.5, 0.0, 0.0692], ["N", 0.6667, 0.3333, 0.0692], ["N", 0.8333, 0.6667, 0.0692], ["N", 0.8333, 0.1667, 0.0692], ["Ga", 0.0, 0.5, 0.111], ["Ga", 0.1667, 0.8333, 0.111], ["Ga", 0.0, 0.0, 0.111], ["Ga", 0.1667, 0.3333, 0.111], ["Ga", 0.3333, 0.6667, 0.111], ["Ga", 0.3333, 0.1667, 0.111], ["Ga", 0.5, 0.5, 0.111], ["Ga", 0.6667, 0.8333, 0.111], ["Ga", 0.5, 0.0, 0.111], ["Ga", 0.6667, 0.3333, 0.111], ["Ga", 0.8333, 0.6667, 0.111], ["Ga", 0.8333, 0.1667, 0.111], ["N", 0.1667, 0.6667, 0.1247], ["N", 0.3333, 1.0, 0.1247], ["N", 0.1667, 0.1667, 0.1247], ["N", 0.3333, 0.5, 0.1247], ["N", 0.5, 0.8333, 0.1247], ["N", 0.5, 0.3333, 0.1247], ["N", 0.6667, 0.6667, 0.1247], ["N", 0.8333, 1.0, 0.1247], ["N", 0.6667, 0.1667, 0.1247], ["N", 0.8333, 0.5, 0.1247], ["N", 0.0, 0.8333, 0.1247], ["N", 1.0, 0.3333, 0.1247], ["Ga", 0.1667, 0.6667, 0.1666], ["Ga", 0.3333, 1.0, 0.1666], ["Ga", 0.1667, 0.1667, 0.1666], ["Ga", 0.3333, 0.5, 0.1666], ["Ga", 0.5, 0.8333, 0.1666], ["Ga", 0.5, 0.3333, 0.1666], ["Ga", 0.6667, 0.6667, 0.1666], ["Ga", 0.8333, 1.0, 0.1666], ["Ga", 0.6667, 0.1667, 0.1666], ["Ga", 0.8333, 0.5, 0.1666], ["Ga", 0.0, 0.8333, 0.1666], ["Ga", 1.0, 0.3333, 0.1666], ["N", 0.0, 0.5, 0.1802], ["N", 0.1667, 0.8333, 0.1802], ["N", 0.0, 0.0, 0.1802], ["N", 0.1667, 0.3333, 0.1802], ["N", 0.3333, 0.6667, 0.1802], ["N", 0.3333, 0.1667, 0.1802], ["N", 0.5, 0.5, 0.1802], ["N", 0.6667, 0.8333, 0.1802], ["N", 0.5, 0.0, 0.1802], ["N", 0.6667, 0.3333, 0.1802], ["N", 0.8333, 0.6667, 0.1802], ["N", 0.8333, 0.1667, 0.1802], ["Ga", 0.0, 0.5, 0.2221], ["Ga", 0.1667, 0.8333, 0.2221], ["Ga", 0.0, 0.0, 0.2221], ["Ga", 0.1667, 0.3333, 0.2221], ["Ga", 0.3333, 0.6667, 0.2221], ["Ga", 0.3333, 0.1667, 0.2221], ["Ga", 0.5, 0.5, 0.2221], ["Ga", 0.6667, 0.8333, 0.2221], ["Ga", 0.5, 0.0, 0.2221], ["Ga", 0.6667, 0.3333, 0.2221], ["Ga", 0.8333, 0.6667, 0.2221], ["Ga", 0.8333, 0.1667, 0.2221], ["N", 0.1667, 0.6667, 0.2358], ["N", 0.3333, 1.0, 0.2358], ["N", 0.1667, 0.1667, 0.2358], ["N", 0.3333, 0.5, 0.2358], ["N", 0.5, 0.8333, 0.2358], ["N", 0.5, 0.3333, 0.2358], ["N", 0.6667, 0.6667, 0.2358], ["N", 0.8333, 1.0, 0.2358], ["N", 0.6667, 0.1667, 0.2358], ["N", 0.8333, 0.5, 0.2358], ["N", 0.0, 0.8333, 0.2358], ["N", 1.0, 0.3333, 0.2358], ["H", 0.3333, 1.0, 0.2576], ["H", 0.1667, 0.1667, 0.2576], ["H", 0.3333, 0.5, 0.2576], ["H", 0.5, 0.8333, 0.2576], ["H", 0.6667, 0.6667, 0.2576], ["H", 0.6667, 0.1667, 0.2576], ["H", 0.8333, 0.5, 0.2576], ["H", 0.0, 0.8333, 0.2576], ["H", 1.0, 0.3333, 0.2576], ["O", 0.4707, 0.4728, 0.9609], ["O", 0.6703, 0.9558, 0.9192], ["O", 0.8169, 0.1314, 0.6387], ["O", 0.6904, 0.9941, 0.7455], ["Ta", 0.4818, 0.6334, 0.9392], ["O", 0.6046, 0.9217, 0.6792], ["O", 0.8757, 0.2886, 0.8373], ["O", 0.2608, 0.9541, 0.8219], ["Ta", 0.3824, 0.0252, 0.9401], ["Ta", 0.4228, 0.8642, 0.6653], ["Ta", 0.1377, 0.2529, 0.8875], ["O", 0.828, 0.8048, 0.904], ["O", 0.2672, 0.496, 0.7872], ["Al", 0.3082, 0.6338, 0.8128], ["Ta", 0.4436, 0.9688, 0.8195], ["O", 0.6997, 0.4944, 0.9151], ["O", 0.8976, 0.5142, 0.8074], ["O", 0.4317, 0.4691, 0.9121], ["O", 0.3706, 0.9764, 0.6894], ["O", 0.8508, 0.2944, 0.7734], ["O", 0.8246, 0.0092, 0.8122], ["O", 0.6494, 0.7736, 0.9577], ["O", 0.9892, 0.1356, 0.8611], ["O", 0.6961, 0.3775, 0.9635], ["Ta", 0.3035, 0.0767, 0.709], ["O", 0.4057, 0.625, 0.8407], ["O", 0.9292, 0.9601, 0.9615], ["O", 0.352, 0.6505, 0.9599], ["O", 0.8363, 0.3454, 0.918], ["O", 0.9562, 0.1321, 0.9167], ["O", 0.988, 0.4749, 0.9605], ["O", 0.6333, 0.5996, 0.867], ["Ta", 0.8918, 0.0822, 0.7326], ["O", 0.9559, 0.9638, 0.6405], ["O", 0.8583, 0.6751, 0.6372], ["O", 0.4687, 0.1911, 0.7305], ["O", 0.292, 0.3731, 0.8645], ["O", 0.7495, 0.4369, 0.8666], ["O", 0.2952, 0.213, 0.7776], ["Ta", 0.2622, 0.3651, 0.7611], ["O", 0.2352, 0.2027, 0.9123], ["O", 0.8249, 0.4234, 0.6955], ["Ta", 0.848, 0.5221, 0.9425], ["Ta", 0.8238, 0.9405, 0.9282], ["O", 0.2053, 0.9887, 0.7418], ["O", 0.4203, 0.9451, 0.9098], ["O", 0.6119, 0.3297, 0.8016], ["O", 0.6407, 0.1076, 0.8182], ["O", 0.4948, 0.2276, 0.9149], ["O", 0.3356, 0.7919, 0.7508], ["O", 0.3656, 0.717, 0.6388], ["O", 0.6811, 0.8237, 0.6365], ["O", 0.0546, 0.5401, 0.7361], ["O", 0.2243, 0.886, 0.9594], ["Ta", 0.8484, 0.8762, 0.7901], ["O", 0.8413, 0.1697, 0.9623], ["O", 0.2796, 0.7049, 0.6913], ["O", 0.0523, 0.0036, 0.7966], ["Ta", 0.2105, 0.9985, 0.7839], ["O", 0.6867, 0.9351, 0.8651], ["Al", 0.4006, 0.3121, 0.9318], ["Ta", 0.7785, 0.3172, 0.8071], ["O", 0.9589, 0.7187, 0.8543], ["O", 0.8849, 0.9229, 0.7507], ["O", 0.1266, 0.9853, 0.6866], ["O", 0.0706, 0.2077, 0.749], ["O", 0.4592, 0.428, 0.7562], ["O", 0.6966, 0.3854, 0.6391], ["Ta", 0.2583, 0.6356, 0.7272], ["O", 0.108, 0.387, 0.905], ["O", 0.4716, 0.7011, 0.9007], ["O", 0.1686, 0.6549, 0.8229], ["O", 0.9542, 0.6369, 0.9091], ["O", 0.1013, 0.7963, 0.7824], ["Ta", 0.5092, 0.2882, 0.7661], ["O", 0.134, 0.3337, 0.9617], ["O", 0.4833, 0.9998, 0.6369], ["O", 0.8621, 0.2329, 0.7203], ["Ta", 0.3237, 0.3133, 0.6566], ["O", 0.8597, 0.7315, 0.8048], ["Ta", 0.7796, 0.9776, 0.6596], ["O", 0.2533, 0.4559, 0.7279], ["Ta", 0.0244, 0.6958, 0.817], ["O", 0.172, 0.3158, 0.6402], ["O", 0.4478, 0.9157, 0.8556], ["O", 0.9563, 0.6921, 0.6838], ["Ta", 0.4534, 0.5613, 0.8727], ["O", 0.3558, 0.1811, 0.96], ["Ta", 0.0265, 0.848, 0.66], ["Ta", 0.8636, 0.3923, 0.7342], ["O", 0.1645, 0.8454, 0.6382], ["O", 0.6622, 0.1436, 0.8791], ["Ta", 0.8115, 0.0918, 0.8456], ["O", 0.3259, 0.1718, 0.637], ["O", 0.4755, 0.6974, 0.7309], ["O", 0.6441, 0.7752, 0.781], ["O", 0.474, 0.4701, 0.6406], ["Al", 0.5597, 0.9492, 0.8885], ["Ta", 0.855, 0.5143, 0.6599], ["Ta", 0.8232, 0.6398, 0.8837], ["O", 0.8852, 0.0157, 0.6952], ["Ta", 0.5366, 0.8284, 0.759], ["O", 0.705, 0.3932, 0.749], ["Ta", 0.6773, 0.3035, 0.8955], ["Ta", 0.9831, 0.3056, 0.9393], ["O", 0.5182, 0.0371, 0.9636], ["O", 0.4344, 0.8121, 0.7992], ["O", 0.8782, 0.6719, 0.9645], ["O", 0.4275, 0.0847, 0.7828], ["O", 0.9911, 0.503, 0.6396], ["O", 0.3191, 0.254, 0.6947]]}, "definitions": "The barrier for holes is the channel's valence edge less the insulator's, and that for electrons is the insulator's conduction edge less the channel's. By our own rule, the glass's valence edge passes over one filled level for every 20 anions, which in oxides usually puts it 0.2 to 0.7 eV under the highest, and with nitrogen can put it further. Its conduction edge passes over up to as many empty levels that are spread over fewer than ten atoms.", "run_times": ["r²SCAN and HSE06 on the channel's crystal (4 atoms): 11 s on 16 vCPUs (Intel Xeon).", "melt, quench and vibrations of the glass with PET-MAD, 6 runs (102 atoms): 797 to 1,451 s each on 4 vCPUs (AMD EPYC, Intel Xeon).", "r²SCAN relaxation of the glass in the DFT code, 6 runs (102 atoms): 92 to 294 s each on 16 vCPUs (AMD EPYC).", "levels of the glass in the DFT code, once with HSE06 and twice with dielectric-dependent PBE0, 6 runs (102 atoms): 207 to 438 s each on 16 vCPUs (AMD EPYC, Intel Xeon).", "melt and quench of the insulator on the channel with PET-MAD, 10 runs (279 atoms): 1,148 to 1,778 s each on 16 vCPUs (AMD EPYC, Intel Xeon).", "r²SCAN relaxation of the stack in the DFT code, 10 runs (369 atoms): 401 to 1,709 s each on 16 vCPUs (AMD EPYC, Intel Xeon)."]}